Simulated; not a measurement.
{"formula": "RbScCr2O8", "space_group": "C2/m", "property": "relaxed structure and formation energy", "method": {"name": "r²SCAN", "program": "dft", "known_error": "On oxides and halides in our tests, it missed measured formation enthalpies by 0.07 eV per atom and volumes by 1% on average. Its competing phases and elements may have used any of our builds. Put on one zero, their energies agreed within 0.13 meV per atom in nine of ten, but about one magnetic run in fifty ended in another state."}, "notes": ["A learned potential took the relaxation's first steps, and DFT finished it. No distortion of lower symmetry was looked for, except any that an order of spins or orbitals brings, so the crystal may be unstable against one.", "The hull is built from a list of measured and predicted phases of these elements, in the same method. Most of those were relaxed by a learned potential and then loosely by DFT, which in a few left the potential's cell as it was.", "In our tests the cohesive energies of 22 transition metals missed by 0.4 eV per atom on average, and a compound carries its elements' errors in proportion.", "A label such as O1 counts that element's sites, in the structure's order.", "In a chromate or an alkali metal's vanadate, the gap in r²SCAN can be too wide, as four were by 15 to 23% in our tests."], "structure": {"cell": {"a": 9.052, "b": 5.607, "c": 8.099, "beta": 94.37}, "sites": [["Rb", "2a", 0, 0, 0], ["Sc", "2c", 0, 0, 0.5], ["Cr", "4i", 0.3697, 0, 0.7087], ["O", "4i", 0.225, 0, 0.5742], ["O", "4i", 0.3201, 0, 0.8938], ["O", "8j", 0.0299, 0.2576, 0.3187]], "relaxed_in": "r²SCAN", "before_relaxation": {"source": "a calculated one from the Materials Cloud three-dimensional crystals database, as copied in the data set Massive Atomic Diversity", "space_group": "C2/m", "cell": {"a": 9.202, "b": 5.587, "c": 8.027, "beta": 93.14}, "sites": [["Rb", "2a", 0, 0, 0], ["Sc", "2c", 0, 0, 0.5], ["Cr", "4i", 0.3624, 0, 0.713], ["O", "4i", 0.2162, 0, 0.5863], ["O", "4i", 0.3183, 0, 0.9033], ["O", "8j", 0.0397, 0.2565, 0.32]]}}, "values": {"formation_energy_eV_per_atom": -2.374, "energy_above_hull_meV_per_atom": 0, "cohesive_energy_eV_per_atom": 5.25, "band_gap_eV": 2.72, "gap_is_direct": false, "least_direct_gap_eV": 2.75, "density_g_per_cm3": 2.94, "volume_Å3_per_atom": 17.08, "magnetic_order": "none", "dimensions_of_bonding": 3, "is_polar": false, "nearest_neighbours_Å": {"Cr–O": 1.6, "Sc–O": 2.08, "Rb–O": 2.95}, "neighbours": {"Rb": "10 O (4 at 2.95, 2 at 3.08 and 4 at 3.32 Å)", "Sc": "6 O (2 at 2.08 and 4 at 2.09 Å) [ScO₆ octahedron]", "Cr": "4 O (1 at 1.60, 1 at 1.64 and 2 at 1.66 Å) [CrO₄ tetrahedron]", "O1": "1 Cr at 1.64 Å and 1 Sc at 2.08 Å (Cr–O–Sc 155°)", "O2": "1 Cr at 1.60 Å and 3 Rb (1 at 3.08 and 2 at 3.32 Å)", "O3": "1 Cr at 1.66 Å, 1 Sc at 2.09 Å (Cr–O–Sc 140°) and 1 Rb at 2.95 Å"}, "shortest_distances_of_other_pairs_Å": {"Sc–Cr": 3.52, "Rb–Cr": 3.79}, "lowest_mixture_of_other_formulas": [{"formula": "Sc2Cr3O12", "space_group": "R32", "share_of_atoms": 0.472, "formation_energy_eV_per_atom": -2.385, "structure_is_from": "our own calculations"}, {"formula": "Rb2Cr2O7", "space_group": "C2/c", "share_of_atoms": 0.458, "formation_energy_eV_per_atom": -2.033, "structure_is_from": "the Materials Project"}, {"formula": "Sc2O3", "space_group": "Ia-3", "share_of_atoms": 0.069, "formation_energy_eV_per_atom": -3.857, "structure_is_from": "the Materials Project"}], "energy_above_that_mixture_meV_per_atom": -48}, "notes_on_the_results": {"notes": ["Through its 6 O, Sc shares corners with 6 Cr. Through its 4 O, Cr shares corners with 3 Sc. That count leaves out Rb.", "The formation energy is relative to bcc Rb, hcp Sc (ferromagnetic in r²SCAN, unlike the real metal; the moments lower that metal by about 40 meV per Sc atom), antiferromagnetic bcc Cr and O₂ molecules.", "Another structure of this formula, one from Alexandria in space group P-3, is level with the crystal, and has nearly the same volume.", "No moments survive from a start with parallel spins.", "The band gap is indirect, from the zone-boundary point k = (0, 0, 0.5) to Γ. The least direct gap lies at Γ. Here k is in the reciprocal axes of the conventional cell."]}, "run_times": {"relaxation_and_ground_state": ["r²SCAN single point, 2 runs (12 atoms): 7 s (48 k-points, spin-polarised) and 9 s (192 k-points) on 4 vCPUs (AMD EPYC).", "r²SCAN relaxation (12 atoms, 48 k-points, 8 steps): 16 s on 4 vCPUs (AMD EPYC).", "r²SCAN single point with band energies (12 atoms, 48 k-points, bands at 104 k-points): 5 s on 16 vCPUs (AMD EPYC).", "r²SCAN single point with band energies, 2 runs (12 atoms, 48 k-points): 6 s (bands at 34 k-points) and 6 s (bands at 20 k-points) on 4 vCPUs (AMD EPYC).", "Together these used 4.3 vCPU-minutes."]}}